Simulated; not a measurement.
{"formula": "CrPaO4", "space_group": "Pbcn", "property": "relaxed structure and formation energy", "method": {"name": "r²SCAN+U (U = 1 eV on Cr)", "program": "dft", "known_error": "On oxides and halides with a U in our tests, it missed measured formation enthalpies by 0.03 eV per atom and volumes by 1% on average."}, "notes": ["A learned potential took the relaxation's first steps, and DFT finished it. No distortion of lower symmetry was looked for, except any that an order of spins or orbitals brings, so the crystal may be unstable against one.", "The values with spin–orbit coupling rest on a further run, with no atom moved and the spins started along c. All the others leave it out. With Pa to Cm we haven't tested the coupling's effect on the formation energy against measurement, and it can differ much between functionals and between programs.", "The hull is built from a list of measured and predicted phases of these elements, in the same method. Most of those were relaxed by a learned potential and then loosely by DFT, which in a few left the potential's cell as it was.", "The energies of the metals with a U, and of O₂, F₂ and Cl₂, each have a shift that is fitted to measured formation enthalpies.", "A label such as O1 counts that element's sites, in the structure's order.", "The formation energy is relative to Cr's fitted energy, tetragonal Pa and O₂'s fitted energy.", "Our list of phases has no other structure of this formula, so none was compared.", "Few compounds of Pa have been made, so a missing competing phase is likelier than usual.", "Protactinium has no stable isotope, so this crystal is radioactive.", "In our tests on oxides, the gap in r²SCAN with a U missed measured ones by 0.5 eV on average, and was about as often too wide as too narrow.", "With spin–orbit coupling a gap in r²SCAN+U is usually too narrow, so it needn't be nearer the real one than the gap without.", "r²SCAN+U can choose the wrong magnetic order, or give one to a crystal that really has none."], "structure": {"cell": {"a": 4.965, "b": 11.874, "c": 5.076}, "sites": [["Cr", "4c", 0, 0.0627, 0.25], ["Pa", "4c", 0, 0.3348, 0.25], ["O", "8d", 0.2171, 0.1879, 0.0933], ["O", "8d", 0.2248, 0.0509, 0.5686]], "relaxed_in": "r²SCAN+U (U = 1 eV on Cr)", "before_relaxation": {"source": "a guess, made by putting other elements into another crystal's structure, and relaxing or resizing it with learned potentials", "space_group": "Pbcn", "cell": {"a": 4.92, "b": 11.883, "c": 5.104}, "sites": [["Cr", "4c", 0, 0.0632, 0.25], ["Pa", "4c", 0, 0.335, 0.25], ["O", "8d", 0.2192, 0.1875, 0.0941], ["O", "8d", 0.2237, 0.051, 0.5677]]}}, "values": {"formation_energy_eV_per_atom": -3.304, "energy_above_hull_meV_per_atom": 0, "band_gap_eV": 2.56, "gap_is_direct": false, "least_direct_gap_eV": 2.59, "density_g_per_cm3": 7.7, "volume_Å3_per_atom": 12.47, "magnetic_order": "antiferromagnetic", "kind_of_order_is_decided_in_this_method": true, "net_moment_μB_per_formula_unit": 0.0, "formation_energy_with_spin_orbit_eV_per_atom": -3.322, "band_gap_with_spin_orbit_eV": 2.35, "dimensions_of_bonding": 3, "is_polar": false, "nearest_neighbours_Å": {"Cr–O": 1.97, "Pa–O": 2.13}, "neighbours": {"Cr": "6 O (2 at 1.97, 2 at 1.98 and 2 at 2.00 Å) [CrO₆ octahedron, angles 84 to 94°]", "Pa": "6 O (2 at 2.13, 2 at 2.20 and 2 at 2.25 Å) [PaO₆ octahedron, angles 75 to 101°]", "O1": "1 Cr at 2.00 Å and 2 Pa at 2.20 and 2.25 Å", "O2": "2 Cr at 1.97 and 1.98 Å and 1 Pa at 2.13 Å"}, "shortest_distances_of_other_pairs_Å": {"Cr–Cr": 2.94, "Cr–Pa": 3.23}, "lowest_mixture_of_other_formulas": [{"formula": "Pa2O5", "space_group": "R-3m", "share_of_atoms": 0.583, "formation_energy_eV_per_atom": -3.954, "structure_is_from": "our own calculations"}, {"formula": "Cr2O3", "space_group": "R-3c", "share_of_atoms": 0.417, "formation_energy_eV_per_atom": -2.375, "structure_is_from": "the Materials Project"}], "energy_above_that_mixture_meV_per_atom": -8}, "notes_on_the_results": {"notes": ["Through its 6 O, Cr shares edges with 2 Cr and 1 Pa, and corners with 6 Pa. Through its 6 O, Pa shares an edge with 1 Cr, and corners with 6 Cr and 4 Pa (Pa–O–Pa 133°).", "The relaxed crystal is itself among the listed phases, one built by analogy with a form of CrUO₄.", "Occupations of the d shells' natural orbitals, out of 1 for each spin, with U = 1 eV on Cr: Cr, majority 0.98 × 3, 0.30 × 2 and minority 0.24 × 2, 0.09 × 3.", "The band gap is indirect, from a point near k = (0.5, 0.5, 0.07) to the zone-boundary point k = (0.5, 0, 0.5). The least direct gap lies at a point near k = (0.5, 0.5, 0.12). Here k is in the reciprocal axes of the conventional cell."]}, "run_times": {"relaxation_and_ground_state": ["The learned potential PET-OMat, first guess at the structure, which DFT may not use (24 atoms): 8 s on 4 vCPUs (AMD EPYC).", "r²SCAN+U single point, 8 runs (24 atoms): from 34 s (32 k-points, light settings) to 2.8 min (32 k-points, spin-polarised, light settings) on 4 vCPUs (Intel Xeon), summing to 13 min.", "r²SCAN+U single point, 9 runs (spin-polarised): from 36 s (48 atoms, 16 k-points, light settings) to 2.7 min (24 atoms, 128 k-points) on 16 vCPUs (Intel Xeon), summing to 10 min.", "r²SCAN+U relaxation, 3 runs (24 atoms, 32 k-points, spin-polarised): from 89 s (7 steps) to 2.4 min (5 steps) on 16 vCPUs, summing to 5.6 min.", "r²SCAN+U single point with band energies, 4 runs (24 atoms, spin-polarised): from 41 s (18 k-points, bands at 14 k-points) to 3.4 min (144 k-points, bands at 71 k-points) on 16 vCPUs, summing to 8.6 min.", "r²SCAN+U+SOC single point with band energies, 2 runs (24 atoms, 18 k-points): 5.2 min (bands at 14 k-points) and 50 min (with a search for the band edges over many further k-points) on 16 vCPUs (Intel Xeon).", "Together these used 22 vCPU-hours."]}}